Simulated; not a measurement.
{"formula": "AlMoO3", "space_group": "P2_1/m", "property": "effective masses", "method": {"name": "r²SCAN+U without spin–orbit coupling or phonons, as the bare bands' conductivity masses, averaged over each edge's carriers at 300 K", "program": "Our DFT code and BoltzTraP2 26.3.1"}, "notes": ["A carrier's mass is the harmonic mean over directions.", "The distance to the next band is the least at one k-point, among the states within 0.1 eV of the edge.", "The moments are held in their order, which a real crystal may have lost at 300 K. Another order, even of nearly the same energy, can halve or double a heavy mass.", "Values are capped at 50 mₑ. A heavier mass is only rough, and the interpolation's noise can make it far too light.", "These masses can depend strongly on the U, and with the same U two codes differed by a quarter in one of our tests. Real carriers in such a crystal may hop as small polarons, which are left out.", "The remaining notes are on the crystal's structure and ground state.", "The gap in r²SCAN+U may be too narrow, but a U on Mo or W can also open a gap in a crystal that is really a metal.", "r²SCAN+U can choose the wrong magnetic order, or give one to a crystal that really has none.", "In r²SCAN+U, our DFT code puts Mo₂O₃, of which our lists have no measured sample, 0.2 eV per Mo below a mixture of Mo and MoO₂, while VASP, whose U acts on differently defined d orbitals, puts it 0.1 above. So the energy of a reaction in which trivalent Mo changes its valence is unsure by a few tenths of an eV per Mo, which can bear on the energy above the hull."], "caution": "Some of these results are doubtful; see the notes after them.", "values": {"electron_mass_mₑ": 0.87, "electron_masses_by_direction_mₑ": {"along b": 0.72, "at 35° from the normal to the ab plane": 0.85, "at 35° from a": 1.1}, "electron_density_of_states_mass_mₑ": 0.81, "effective_density_of_conduction_states_at_300_K_per_cm3": 1.8e+19, "distance_to_the_next_conduction_band_of_its_spin_eV": 0.06, "hole_mass_mₑ": 4.7, "hole_masses_by_direction_mₑ": {"along b": 2.1, "along a": 6.1, "normal to the ab plane": "over 50"}, "hole_density_of_states_mass_mₑ": 6.6, "effective_density_of_valence_states_at_300_K_per_cm3": 4.2e+20, "distance_to_the_next_valence_band_of_its_spin_eV": 0.0}, "structure": {"cell": {"a": 5.122, "b": 3.305, "c": 7.214, "beta": 102.64}, "sites": [["Al", "2e", -0.0018, 0.25, 0.1674], ["Mo", "2e", 0.5034, 0.25, 0.6748], ["O", "2e", 0.261, 0.25, 0.391], ["O", "2e", 0.6933, 0.25, 0.2356], ["O", "2e", 0.8741, 0.25, 0.891]], "relaxed_in": "r²SCAN+U (U = 2.7 eV on Mo)", "starting_structure": "a calculated one from the Alexandria database"}, "ground_state": {"method": "r²SCAN+U", "program": "our DFT code", "energy_above_hull_meV_per_atom": 89, "magnetic_order": "antiferromagnetic"}, "notes_on_the_results": {"notes": ["Holes: 2.15 mₑ along b, 6.08 along a and 190 normal to the ab plane, with a harmonic mean of 4.72. Their density-of-states mass, with all bands and valleys, is 6.58 mₑ. At the edge's own wavevector, the next band of its spin lies 0.01 eV lower. Among the states within 0.1 eV of the edge, that vertical distance falls to zero.", "The magnetic cell is twice as large as the crystal's primitive cell. That folds the bands, so the next band can be the same one, brought from another wavevector.", "The remaining notes are on the crystal's structure and ground state.", "A U works against bonds between atoms of Mo or W, and favours moments in their place: in our tests with r²SCAN, it removed the pairs of MoO₂'s measured structure, and took the real La₂Mo₂O₇ from 9 to 67 meV per atom above the hull. Here such atoms have moments and lie near enough to bond, so those moments, the structure and any gap may be false, and the crystal may seem more stable than it is."], "on_the_method": {"known_error": "We have no test on magnets or on bands as narrow as its holes', whose masses depend strongly on the functional and the U, and whose real carriers often hop as small polarons."}}, "run_times": {"this_property": ["Our DFT code, r²SCAN+U single point with band energies, 5 runs (20 atoms, 168 k-points, spin-polarised): from 13 s (bands at 65 k-points) to 43 s (bands at 320 k-points) on 16 vCPUs (AMD EPYC), summing to 2.5 min.", "BoltzTraP2, band interpolation and Boltzmann transport (20 atoms, 10 bands, 565 irreducible k-points): 9 s on 4 vCPUs (AMD EPYC).", "Together these used 40 vCPU-minutes."]}}